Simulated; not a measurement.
{"formula": "Sc6Ga2CO", "space_group": "P4/mmm", "property": "optical response and colour of a metal", "method": {"name": "r²SCAN", "program": "dft", "known_error": "In our tests on 21 metals, its reflectance near 633 nm missed the measured one by 4 percentage points in the median, but by 19 to 28 in copper, TiN and AuAl₂, and in an earlier test by 38 in VN."}, "notes": ["The spectrum is that of independent particles, without local fields or spin–orbit coupling. The free electrons' damping isn't calculated, but taken as 0.1 eV. The transitions between bands are smeared by 0.1 eV, and their lifetimes, which would smooth peaks and dips, are left out.", "A reflectance is a flat surface's at normal incidence, and the colour is that of its mirror reflection in daylight. They and ε are means over polarisations. The film is free-standing and has that mean ε, and the sunlight is AM1.5G. The sphere is far smaller than the wavelength, and a value for a range is a mean over photon energy.", "The lowest plasmon is taken as the first energy at which ε₁ rises through zero with an ε₂ under 2, or under 5 if that zero is sharp. The strongest peak of energy loss can lie far higher. Over 8 eV ε₁ often grazes zero, so the plasmon can be many eV wide, and another zero could have counted. Its energy hasn't been tested against measurement."], "structure": {"cell": {"a": 4.404, "c": 8.801}, "sites": [["Sc", "2e", 0, 0.5, 0.5], ["Sc", "2f", 0, 0.5, 0], ["Sc", "2g", 0, 0, 0.2495], ["Ga", "2h", 0.5, 0.5, 0.2555], ["C", "1a", 0, 0, 0], ["O", "1b", 0, 0, 0.5]], "relaxed_in": "r²SCAN", "starting_structure": "a calculated one from the Alexandria database"}, "values": {"unscreened_plasma_energy_of_free_electrons_eV": 2.76, "least_unscreened_plasma_energy_over_polarisations_eV": 2.7, "polarisation_of_plasmon_and_onset": "none, as they are those of the mean ε", "lowest_plasmon_eV": 13.88, "interband_onset_eV": null, "reflectance_percent": {"450 nm": 51, "550 nm": 51, "633 nm": 51, "650 nm": 51}, "permittivity_at_633_nm": {"ε1": 7.7, "ε2": 22}, "interband_ε2": {"0.5 eV": 6.0, "0.75 eV": 4.2, "1 eV": 6.0, "1.25 eV": 11, "1.5 eV": 23, "2 eV": 22, "3 eV": 13, "5 eV": 9.3}, "colour_CIELAB": {"L*": 77, "a*": -1, "b*": 0, "C*": 1}, "sunlight_absorbed_by_an_opaque_piece_percent": 52, "daylight_through_a_10_nm_film_percent": 21, "width_of_hyperbolic_range_eV": 0.0, "absorption_of_a_small_sphere_in_water_um2_per_um3": {"400 to 700 nm": 14, "700 to 1350 nm": 2.8}, "mean_interband_ε2_from_800_to_2500_nm": 9.3}, "ground_state": {"method": "r²SCAN", "program": "dft", "energy_above_hull_meV_per_atom": 23, "magnetic_order": "none"}, "notes_on_the_results": {"notes": ["The free electrons' plasma energy is 2.76 eV (2.8 across c and 2.7 along c). The mean ε₁ first rises through zero at 0.62 eV, but with an ε₂ of 7.7 that is too damped to count as a plasmon. The lowest zero that is sharp, or has little loss, is the plasmon at 13.88 eV. By axis, the lowest plasmons are: none under 8 eV (a zero at 0.60 eV is too damped) across c and 0.66 eV along c.", "Up to 8 eV, the mean ε₂ of the transitions between bands has local peaks of 26 at 1.6 eV and 11 at 4.1 eV. It is already over 1 at 0.3 eV, the lowest energy that is looked at, so no onset is given. A clear window, in which it stays under 1 just above the plasmon, is looked for only where the plasmon lies under 5 eV.", "Between 0.5 and 5 eV, a small sphere of it in water absorbs with its most prominent peak at 3.54 eV, where its cross-section for each volume is 45 μm² per μm³ and ε is −1.3 + 7.3i for the polarisation that absorbs most. By 5 eV that cross-section has risen further, to 56. The sphere's plasmon needs ε₁ near −3.5 and a small ε₂.", "From 4.40 eV to 4.81 eV, ε₁ is negative for one polarisation and positive for another, and that is the widest of several such stretches. But to count as hyperbolic it has to be larger in size than ε₂ in both, and no such range is 0.05 eV wide. Within that stretch it comes nearest at 4.77 eV, where ε is −0.80 + 10i across c and 0.80 + 11i along c.", "The remaining notes are on the crystal's structure and ground state.", "The crystal lies 23 meV per atom above another structure of this formula, one built by analogy with a form of Sc₆Al₂CO, in space group Fm-3m."]}, "run_times": {"this_property": ["r²SCAN single point with independent-particle optics (10 atoms, 384 k-points, 81 empty bands, k·p interpolation between the k-points): 13 min on 4 vCPUs (AMD EPYC)."]}}